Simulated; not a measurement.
{"formula": "IrPTe", "space_group": "P2_13", "property": "band gap under pressure", "method": {"name": "r²SCAN, from cells of slightly less and more volume with the shape and atoms relaxed, at 0 K", "program": "dft", "known_error": "In our tests of r²SCAN on nine mostly stiff crystals without moments, the gap's dE/d ln V was on average 1.0 eV from the measured one and its dE/dP 7 meV per GPa, though a soft crystal's error per GPa can be many times that."}, "notes": ["The slopes leave out spin–orbit coupling, which can change them."], "caution": "Some of these results are doubtful; see the notes after them.", "values": {"gap_slope_with_pressure_meV_per_GPa": -15.6, "gap_slope_with_log_volume_eV": 2.63, "least_direct_gap_slope_with_log_volume_eV": -0.77, "hydrostatic_bulk_modulus_GPa": 168}, "structure": {"cell": {"a": 6.063}, "sites": [["Ir", "4a", 0.2702, 0.2702, 0.2702], ["P", "4a", 0.8686, 0.8686, 0.8686], ["Te", "4a", 0.6295, 0.6295, 0.6295]], "relaxed_in": "r²SCAN", "starting_structure": "a calculated one from the Alexandria database"}, "ground_state": {"method": "r²SCAN", "program": "dft", "energy_above_hull_meV_per_atom": 7, "band_gap_eV": 1.12, "band_gap_with_spin_orbit_eV": 1.03, "magnetic_order": "none"}, "notes_on_the_results": {"notes": ["With 2% less and more volume (steps of 0.02 in ln V), and the shape and atoms relaxed, the pressure changes by +3.52 and −3.19 GPa, which is a bulk modulus of 168 GPa.", "The r²SCAN gap changes by −54 meV when squeezed and by +51 meV when stretched, so dE/d ln V is 2.63 eV and dE/dP is −15.6 meV per GPa.", "The least direct gap changes by +14 meV when squeezed and by −17 meV when stretched, so its dE/d ln V is −0.77 eV and its dE/dP is 4.6 meV per GPa.", "A slope of under 1 eV in the volume is within the method's error, so even its sign is unsure.", "The remaining notes are on the crystal's structure and ground state.", "Learned potentials relaxed some other structures of this formula and put them higher, and DFT didn't calculate them, so one may still be lower.", "Without spin–orbit coupling, a narrow gap in r²SCAN of a compound of Sb, Te, Hg or Tl can be too wide as well as too narrow."]}, "run_times": {"this_property": ["r²SCAN relaxation in a fixed cell, 3 runs (12 atoms, 250 k-points, 3 steps): 9 to 12 s each on 16 vCPUs (AMD EPYC), summing to 30 s.", "r²SCAN single point with band energies, 3 runs (12 atoms, 54 k-points, bands at 33 k-points): 15 to 18 s each on 4 vCPUs (AMD EPYC), summing to 49 s.", "Together these used 11 vCPU-minutes."]}}